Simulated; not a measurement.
{"formula": "BaTi4O9", "space_group": "Pmmn", "property": "Raman spectrum", "method": {"name": "harmonic modes at Γ, from force constants, Born charges and Raman tensors by perturbation theory in r²SCAN, with Placzek's formula for a powder's areas at 532 nm and 300 K, off resonance", "program": "The DFT code, with our own scripts for the modes, their symmetries and their areas", "known_error": "In our tests on 40 insulators, half of 110 measured Raman lines were met within 1.4%, and nine in ten within 7%; the line of largest area was the one that is measured strongest in 8 of 10 crystals (whose spectra we took from memory), and no efficiency was set against a measured one."}, "notes": ["Strongest means of largest area. Widths aren't calculated, and a narrow line may stand taller.", "Only a few kinds of bond are examined in naming a mode's motion, so it may also stretch others.", "The remaining notes are on the crystal's structure and ground state.", "In a wide-gap oxide of Ti, V, Nb, Ta, Mo or W, the gap in r²SCAN is typically 0 to 15% below the measured edge of absorption, by our tests."], "structure": {"origin_choice": 2, "cell": {"a": 3.786, "b": 14.571, "c": 6.323}, "sites": [["Ba", "2a", 0.25, 0.25, 0.2118], ["Ti", "4e", 0.25, 0.538, 0.695], ["Ti", "4e", 0.25, 0.6284, 0.248], ["O", "2b", 0.25, 0.75, 0.1604], ["O", "4e", 0.25, 0.0104, 0.3485], ["O", "4e", 0.25, 0.0994, 0.7593], ["O", "4e", 0.25, 0.5956, 0.938], ["O", "4e", 0.25, 0.6511, 0.5431]], "relaxed_in": "r²SCAN", "starting_structure": "a calculated one from the Materials Project"}, "values": {"lines_allowed_by_symmetry": 42, "strongest_line_cm-1": 123, "strongest_line_percent_of_area": 19, "strongest_line_efficiency_1e-9_per_cm_per_sr": 1000, "total_efficiency_1e-9_per_cm_per_sr": 5300, "lines": [{"frequency_cm-1": 48, "symmetry": "Ag", "area_percent_of_strongest": null, "kinetic_energy_and_motion": "Ba 92%"}, {"frequency_cm-1": 51, "symmetry": "B2g", "area_percent_of_strongest": 2, "kinetic_energy_and_motion": "Ba 99%"}, {"frequency_cm-1": 72, "symmetry": "B3g", "area_percent_of_strongest": "<1", "kinetic_energy_and_motion": "Ba 91%"}, {"frequency_cm-1": 101, "symmetry": "B2g", "area_percent_of_strongest": 7, "kinetic_energy_and_motion": "Ti 80%, O 20%"}, {"frequency_cm-1": 107, "symmetry": "B3g", "area_percent_of_strongest": "<1", "kinetic_energy_and_motion": "Ti 58%, O 39%"}, {"frequency_cm-1": 113, "symmetry": "Ag", "area_percent_of_strongest": 12, "kinetic_energy_and_motion": "Ti 54%, O 40%"}, {"frequency_cm-1": 123, "symmetry": "B1g", "area_percent_of_strongest": 100, "kinetic_energy_and_motion": "Ti 98%"}, {"frequency_cm-1": 177, "symmetry": "Ag", "area_percent_of_strongest": 41, "kinetic_energy_and_motion": "O 70%, Ti 29%"}, {"frequency_cm-1": 188, "symmetry": "B3g", "area_percent_of_strongest": "<1", "kinetic_energy_and_motion": "Ti 62%, O 36%"}, {"frequency_cm-1": 195, "symmetry": "B2g", "area_percent_of_strongest": "<1", "kinetic_energy_and_motion": "O 51%, Ti 49%"}, {"frequency_cm-1": 197, "symmetry": "B1g", "area_percent_of_strongest": 3, "kinetic_energy_and_motion": "Ti 53%, O 47%"}, {"frequency_cm-1": 210, "symmetry": "B3g", "area_percent_of_strongest": "<1", "kinetic_energy_and_motion": "O 56%, Ti 43%"}, {"frequency_cm-1": 215, "symmetry": "B2g", "area_percent_of_strongest": 2, "kinetic_energy_and_motion": "O 79%, Ti 21%"}, {"frequency_cm-1": 233, "symmetry": "Ag", "area_percent_of_strongest": 44, "kinetic_energy_and_motion": "O 53%, Ti 47%"}, {"frequency_cm-1": 252, "symmetry": "B2g", "area_percent_of_strongest": 9, "kinetic_energy_and_motion": "O 60%, Ti 39%"}, {"frequency_cm-1": 252, "symmetry": "B1g", "area_percent_of_strongest": 59, "kinetic_energy_and_motion": "O 64%, Ti 36%"}, {"frequency_cm-1": 256, "symmetry": "B3g", "area_percent_of_strongest": "<1", "kinetic_energy_and_motion": "O 49%, Ti 49%"}, {"frequency_cm-1": 263, "symmetry": "B1g", "area_percent_of_strongest": 14, "kinetic_energy_and_motion": "O 94%"}, {"frequency_cm-1": 270, "symmetry": "B2g", "area_percent_of_strongest": "<1", "kinetic_energy_and_motion": "O 96%"}, {"frequency_cm-1": 277, "symmetry": "B3g", "area_percent_of_strongest": "<1", "kinetic_energy_and_motion": "O 62%, Ti 38%"}, {"frequency_cm-1": 285, "symmetry": "Ag", "area_percent_of_strongest": 14, "kinetic_energy_and_motion": "Ti 51%, O 48%"}, {"frequency_cm-1": 290, "symmetry": "Ag", "area_percent_of_strongest": 8, "kinetic_energy_and_motion": "O 70%, Ti 30%"}, {"frequency_cm-1": 326, "symmetry": "Ag", "area_percent_of_strongest": 1, "kinetic_energy_and_motion": "O 81%, Ti 19%"}, {"frequency_cm-1": 344, "symmetry": "B3g", "area_percent_of_strongest": "<1", "kinetic_energy_and_motion": "O 67%, Ti 32%"}, {"frequency_cm-1": 357, "symmetry": "Ag", "area_percent_of_strongest": 7, "kinetic_energy_and_motion": "O 77%, Ti 23%; stretches Ti–O"}, {"frequency_cm-1": 379, "symmetry": "B3g", "area_percent_of_strongest": 4, "kinetic_energy_and_motion": "O 80%, Ti 20%"}, {"frequency_cm-1": 421, "symmetry": "Ag", "area_percent_of_strongest": 37, "kinetic_energy_and_motion": "O 75%, Ti 25%"}, {"frequency_cm-1": 426, "symmetry": "B3g", "area_percent_of_strongest": "<1", "kinetic_energy_and_motion": "O 90%"}, {"frequency_cm-1": 442, "symmetry": "Ag", "area_percent_of_strongest": 15, "kinetic_energy_and_motion": "O 87%"}, {"frequency_cm-1": 445, "symmetry": "B3g", "area_percent_of_strongest": 2, "kinetic_energy_and_motion": "O 92%; stretches Ti–O"}, {"frequency_cm-1": 456, "symmetry": "B1g", "area_percent_of_strongest": 5, "kinetic_energy_and_motion": "O 94%; stretches Ti–O"}, {"frequency_cm-1": 458, "symmetry": "B2g", "area_percent_of_strongest": 4, "kinetic_energy_and_motion": "O 94%; stretches Ti–O"}, {"frequency_cm-1": 496, "symmetry": "Ag", "area_percent_of_strongest": 5, "kinetic_energy_and_motion": "O 58%, Ti 42%; stretches Ti–O"}, {"frequency_cm-1": 543, "symmetry": "B3g", "area_percent_of_strongest": 1, "kinetic_energy_and_motion": "O 78%, Ti 22%; stretches Ti–O"}, {"frequency_cm-1": 585, "symmetry": "B3g", "area_percent_of_strongest": 1, "kinetic_energy_and_motion": "O 77%, Ti 22%; stretches Ti–O"}, {"frequency_cm-1": 599, "symmetry": "Ag", "area_percent_of_strongest": 5, "kinetic_energy_and_motion": "O 72%, Ti 28%; stretches Ti–O"}, {"frequency_cm-1": 612, "symmetry": "Ag", "area_percent_of_strongest": 34, "kinetic_energy_and_motion": "O 84%, Ti 16%; stretches Ti–O"}, {"frequency_cm-1": 634, "symmetry": "B1g", "area_percent_of_strongest": 29, "kinetic_energy_and_motion": "O 98%; stretches Ti–O"}, {"frequency_cm-1": 634, "symmetry": "B2g", "area_percent_of_strongest": 4, "kinetic_energy_and_motion": "O 98%; stretches Ti–O"}, {"frequency_cm-1": 829, "symmetry": "B3g", "area_percent_of_strongest": 2, "kinetic_energy_and_motion": "O 79%, Ti 21%; stretches Ti–O"}, {"frequency_cm-1": 844, "symmetry": "Ag", "area_percent_of_strongest": 39, "kinetic_energy_and_motion": "O 83%, Ti 17%; stretches Ti–O"}, {"frequency_cm-1": 854, "symmetry": "B3g", "area_percent_of_strongest": 2, "kinetic_energy_and_motion": "O 91%; stretches Ti–O"}], "optical_modes_by_where_symmetry_allows_them": {"Raman": "14Ag + 6B1g + 8B2g + 14B3g", "infrared": "13B1u + 13B2u + 7B3u", "neither Raman nor infrared": "6Au"}, "mean_electronic_permittivity": 5.21}, "ground_state": {"method": "r²SCAN", "program": "dft", "energy_above_hull_meV_per_atom": 9, "magnetic_order": "none"}, "notes_on_the_results": {"notes": ["Its lines under 50 cm⁻¹ aren't counted among the strongest, in the shares or in the efficiencies. They lie close to the laser's own line, and their areas go nearly as the inverse square of an unsure frequency. As calculated, and in percent of the strongest line above 50 cm⁻¹, the area is 15 at 48 cm⁻¹.", "In the vibration at 123 cm⁻¹, with the largest move of an atom taken as 0.1 Å, the first-order changes of length include −0.08 to +0.08 Å for Ti–O (1.75 to 2.04 Å long, and changing most at 1.94).", "A separate calculation of its harmonic spectrum, by frozen waves, found no imaginary mode at its own wavevectors."]}, "run_times": {"this_property": ["r²SCAN DFPT Γ-point phonons, permittivity and Born charges with their ground state (28 atoms, 24 k-points, further k-points of its own for the field's response): 1.8 min on 16 vCPUs (Intel Xeon).", "r²SCAN DFPT Raman tensors and χ⁽²⁾ with their ground state (28 atoms, 24 k-points, 48-point k-mesh for the density and further k-points of its own for the field's response): 2.2 min on 16 vCPUs (AMD EPYC).", "Together these used 63 vCPU-minutes."]}}